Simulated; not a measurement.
{"formula": "NaScS2", "space_group": "R-3m", "property": "effective masses", "method": {"name": "r²SCAN without spin–orbit coupling or phonons, as the bare bands' conductivity masses, averaged over each edge's carriers at 300 K", "program": "The DFT code and BoltzTraP2 26.3.1", "known_error": "In our tests against HSE06 with spin–orbit coupling, r²SCAN's mean masses were 8% off for the electrons of 12 semiconductors and 13% off for the holes of nine, which were mostly too light."}, "notes": ["A carrier's mass is the harmonic mean over directions.", "The distance to the next band is the least at one k-point, among the states within 0.1 eV of the edge.", "Coordinates of k are in the reciprocal axes of the conventional cell.", "The remaining notes are on the crystal's structure and ground state.", "The gap in r²SCAN is typically 20 to 30% too narrow, by our tests."], "structure": {"cell": {"a": 3.76, "c": 19.697}, "sites": [["Na", "3a", 0, 0, 0], ["Sc", "3b", 0, 0, 0.5], ["S", "6c", 0, 0, 0.2391]], "relaxed_in": "r²SCAN", "starting_structure": "a calculated one from the Materials Project"}, "values": {"electron_mass_mₑ": 0.75, "electron_masses_by_direction_mₑ": {"in the ab plane": 0.64, "along c": 1.1}, "electron_density_of_states_mass_mₑ": 2.0, "effective_density_of_conduction_states_at_300_K_per_cm3": 7e+19, "conduction_bottom_at": "zone-boundary point k = (0, 0.5, 1)", "distance_to_the_next_conduction_band_eV": 1.65, "hole_mass_mₑ": 0.75, "hole_masses_by_direction_mₑ": {"in the ab plane": 0.52, "along c": 5.6}, "hole_density_of_states_mass_mₑ": 1.7, "effective_density_of_valence_states_at_300_K_per_cm3": 5.5e+19, "valence_top_at": "Γ", "distance_to_the_next_valence_band_eV": 0.0}, "ground_state": {"method": "r²SCAN", "program": "dft", "energy_above_hull_meV_per_atom": 0, "magnetic_order": "none"}, "notes_on_the_results": {"notes": ["Two bands meet at the valence top."]}, "run_times": {"this_property": ["r²SCAN single point with band energies, 5 runs (4 atoms, 108 k-points): from 4 s (bands at 88 k-points) to 8 s (bands at 320 k-points) on 4 vCPUs (AMD EPYC), summing to 31 s.", "BoltzTraP2, band interpolation and Boltzmann transport (4 atoms, 4 bands, 545 irreducible k-points): 9 s on 4 vCPUs (Intel Xeon).", "Together these used 2.7 vCPU-minutes."]}}